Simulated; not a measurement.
{"formula": "La2ZnTiO6", "space_group": "P2_1/c", "property": "Raman spectrum", "method": {"name": "harmonic modes at Γ, from force constants, Born charges and Raman tensors by perturbation theory in r²SCAN, with Placzek's formula for a powder's areas at 532 nm and 300 K, off resonance", "program": "The DFT code, with our own scripts for the modes, their symmetries and their areas", "known_error": "In our tests on 40 insulators, half of 110 measured Raman lines were met within 1.4%, and nine in ten within 7%; the line of largest area was the one that is measured strongest in 8 of 10 crystals (whose spectra we took from memory), and no efficiency was set against a measured one."}, "notes": ["Strongest means of largest area. Widths aren't calculated, and a narrow line may stand taller.", "Only a few kinds of bond are examined in naming a mode's motion, so it may also stretch others.", "The remaining notes are on the crystal's structure and ground state.", "In a wide-gap oxide of Ti, V, Nb, Ta, Mo or W, the gap in r²SCAN is typically 0 to 15% below the measured edge of absorption, by our tests."], "values": {"lines_allowed_by_symmetry": 24, "strongest_line_cm-1": 700, "strongest_line_percent_of_area": 20, "strongest_line_efficiency_1e-9_per_cm_per_sr": 170, "total_efficiency_1e-9_per_cm_per_sr": 870, "lines": [{"frequency_cm-1": 91, "symmetry": "Ag", "area_percent_of_strongest": 16, "kinetic_energy_and_motion": "La 91%"}, {"frequency_cm-1": 103, "symmetry": "Bg", "area_percent_of_strongest": 2, "kinetic_energy_and_motion": "La 96%"}, {"frequency_cm-1": 126, "symmetry": "Ag", "area_percent_of_strongest": 6, "kinetic_energy_and_motion": "La 66%, O 34%"}, {"frequency_cm-1": 135, "symmetry": "Ag", "area_percent_of_strongest": 22, "kinetic_energy_and_motion": "La 97%"}, {"frequency_cm-1": 142, "symmetry": "Bg", "area_percent_of_strongest": 26, "kinetic_energy_and_motion": "La 99%"}, {"frequency_cm-1": 156, "symmetry": "Bg", "area_percent_of_strongest": 36, "kinetic_energy_and_motion": "O 71%, La 29%"}, {"frequency_cm-1": 169, "symmetry": "Bg", "area_percent_of_strongest": 12, "kinetic_energy_and_motion": "La 54%, O 46%"}, {"frequency_cm-1": 184, "symmetry": "Bg", "area_percent_of_strongest": 29, "kinetic_energy_and_motion": "O 91%"}, {"frequency_cm-1": 186, "symmetry": "Ag", "area_percent_of_strongest": 41, "kinetic_energy_and_motion": "O 59%, La 41%"}, {"frequency_cm-1": 252, "symmetry": "Ag", "area_percent_of_strongest": 17, "kinetic_energy_and_motion": "O 98%"}, {"frequency_cm-1": 289, "symmetry": "Bg", "area_percent_of_strongest": 5, "kinetic_energy_and_motion": "O 91%"}, {"frequency_cm-1": 306, "symmetry": "Ag", "area_percent_of_strongest": 15, "kinetic_energy_and_motion": "O 98%"}, {"frequency_cm-1": 345, "symmetry": "Ag", "area_percent_of_strongest": 18, "kinetic_energy_and_motion": "O 99%"}, {"frequency_cm-1": 373, "symmetry": "Bg", "area_percent_of_strongest": 7, "kinetic_energy_and_motion": "O 98%"}, {"frequency_cm-1": 419, "symmetry": "Ag", "area_percent_of_strongest": 29, "kinetic_energy_and_motion": "O 100%"}, {"frequency_cm-1": 421, "symmetry": "Bg", "area_percent_of_strongest": 23, "kinetic_energy_and_motion": "O 99%"}, {"frequency_cm-1": 427, "symmetry": "Ag", "area_percent_of_strongest": 36, "kinetic_energy_and_motion": "O 100%"}, {"frequency_cm-1": 434, "symmetry": "Bg", "area_percent_of_strongest": 19, "kinetic_energy_and_motion": "O 100%; stretches Ti–O"}, {"frequency_cm-1": 439, "symmetry": "Ag", "area_percent_of_strongest": 36, "kinetic_energy_and_motion": "O 100%; stretches Ti–O"}, {"frequency_cm-1": 448, "symmetry": "Ag", "area_percent_of_strongest": 9, "kinetic_energy_and_motion": "O 100%; stretches Ti–O"}, {"frequency_cm-1": 503, "symmetry": "Bg", "area_percent_of_strongest": 4, "kinetic_energy_and_motion": "O 100%"}, {"frequency_cm-1": 611, "symmetry": "Bg", "area_percent_of_strongest": "<1", "kinetic_energy_and_motion": "O 98%; stretches Ti–O"}, {"frequency_cm-1": 678, "symmetry": "Bg", "area_percent_of_strongest": "<1", "kinetic_energy_and_motion": "O 100%; stretches Ti–O"}, {"frequency_cm-1": 700, "symmetry": "Ag", "area_percent_of_strongest": 100, "kinetic_energy_and_motion": "O 100%; stretches Ti–O"}], "optical_modes_by_where_symmetry_allows_them": {"Raman": "12Ag + 12Bg", "infrared": "17Au + 16Bu"}, "mean_electronic_permittivity": 5.13}, "structure": {"cell": {"a": 5.568, "b": 5.629, "c": 9.651, "beta": 125.17}, "sites": [["La", "4e", 0.2572, 0.0387, 0.7492], ["Zn", "2a", 0, 0, 0], ["Ti", "2d", 0.5, 0, 0.5], ["O", "4e", 0.1773, 0.0205, 0.2588], ["O", "4e", 0.2628, 0.7023, 0.0421], ["O", "4e", 0.3433, 0.2192, 0.0446]], "relaxed_in": "r²SCAN", "starting_structure": "a measured one from the Crystallography Open Database"}, "ground_state": {"method": "r²SCAN", "program": "dft", "energy_above_hull_meV_per_atom": 0, "magnetic_order": "none"}, "notes_on_the_results": {"notes": ["In the vibration at 700 cm⁻¹, with the largest move of an atom taken as 0.1 Å, the first-order changes of length include +0.10 Å for Ti–O (1.96 to 1.97 Å long), −0.10 to −0.09 Å for Zn–O (2.09 to 2.10 Å long) and −0.03 to +0.01 Å for La–O (2.40 to 2.80 Å long, and changing most at 2.43).", "For the three strongest lines, the sites with at least 15% of the kinetic energy are: O2 (35%), O1 (34%) and O3 (32%) in the Ag line at 700 cm⁻¹; La (41%), O2 (27%) and O3 (25%) in the Ag line at 186 cm⁻¹; O3 (36%), O2 (35%) and La (29%) in the Bg line at 156 cm⁻¹. An element's sites are numbered in the structure's order.", "A separate calculation of its harmonic spectrum, by frozen waves, found no imaginary mode at its own wavevectors."]}, "run_times": {"this_property": ["r²SCAN DFPT Γ-point phonons, permittivity and Born charges with their ground state (20 atoms, 36 k-points, further k-points of its own for the field's response): 48 s on 16 vCPUs (AMD EPYC).", "r²SCAN DFPT Raman tensors and χ⁽²⁾ with their ground state (20 atoms, 18 k-points, 75-point k-mesh for the density and further k-points of its own for the field's response): 1.9 min on 16 vCPUs (AMD EPYC).", "Together these used 44 vCPU-minutes."]}}